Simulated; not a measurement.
{"formula": "Ba3Bi2MgO9", "space_group": "P-3m1", "property": "Bader charges", "method": {"name": "r²SCAN, with Bader's analysis of the density", "program": "our DFT code", "known_error": "In our tests on over 100 crystals, our DFT code's and VASP's mean charges of an element differed by 0.01 e in the median, and by about 0.3 e at most, in perchlorates, where our DFT code's match a calculation with all the electrons."}, "notes": ["Sites are numbered by element in the order of the structure's list, and are given only where an element's atoms differ by 0.05 e or more.", "A Bader charge is not an oxidation state: in a salt it's usually smaller, and in an alloy it also counts how the atoms share the space.", "Our own script averages the atoms' charges, and gives any maximum of the density on a bond between two like atoms of a non-metal or metalloid to those atoms.", "Electrons between the atoms, as in an electride, count as an atom's unless the density has a maximum there.", "The values leave out spin–orbit coupling."], "caution": "The crystal's structure or ground state is in some doubt; see the notes after the results.", "structure": {"cell": {"a": 5.932, "c": 7.28}, "sites": [["Ba", "1a", 0, 0, 0], ["Ba", "2d", "1/3", "2/3", 0.3409], ["Bi", "2d", "1/3", "2/3", 0.8212], ["Mg", "1b", 0, 0, 0.5], ["O", "3e", 0.5, 0, 0], ["O", "6i", 0.1659, 0.8341, 0.6682]], "relaxed_in": "r²SCAN", "starting_structure": "a calculated one from the Alexandria database"}, "values": {"mean_charges_e": {"Ba": 1.6, "Bi": 2.57, "Mg": 1.77, "O": -1.3}, "charges_of_unlike_sites_e": {"O1": -1.26, "O2": -1.32}, "mean_basin_volumes_Å3": {"Ba": 22.5, "Bi": 12.0, "Mg": 4.7, "O": 13.9}}, "ground_state": {"method": "r²SCAN", "program": "our DFT code", "energy_above_hull_meV_per_atom": 0, "magnetic_order": "none"}, "notes_on_the_results": {"notes": ["The remaining notes are on the crystal's structure and ground state.", "The ground state's bands, in r²SCAN, touch or overlap only slightly, and that functional can close a real gap."]}, "run_times": {"this_property": ["Our DFT code, r²SCAN single point with Bader charges (15 atoms, 525 k-points): 8 s on 16 vCPUs (AMD EPYC)."]}}